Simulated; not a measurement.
{"formula": "Zr4FeAg", "space_group": "P4/mcc", "property": "relaxed structure and formation energy", "method": {"name": "r²SCAN", "program": "dft", "known_error": "On magnetic metals in our tests, it missed measured formation enthalpies by 0.08 eV per atom and volumes by 2% on average. Its competing phases and elements may have used any of our builds. Put on one zero, their energies agreed within 0.13 meV per atom in nine of ten, but about one magnetic run in fifty ended in another state."}, "notes": ["A learned potential took the relaxation's first steps, and DFT finished it. No distortion of lower symmetry was looked for, except any that an order of spins or orbitals brings, so the crystal may be unstable against one.", "The hull is built from a list of measured and predicted phases of these elements, in the same method. Most of those were relaxed by a learned potential and then loosely by DFT, which in a few left the potential's cell as it was.", "In our tests the cohesive energies of 22 transition metals missed by 0.4 eV per atom on average, and a compound carries its elements' errors in proportion.", "The states at the Fermi level are averaged over about 0.1 eV.", "The formation energy is relative to ω-Zr (lower in r²SCAN than its usual form), ferromagnetic bcc Fe and fcc Ag.", "Our list of phases has no other structure of this formula, so none was compared.", "r²SCAN puts the magnetic metals Cr, Fe and Co too low in energy beside many of their compounds, so one that has been made can seem unstable, most of all where that element is among its competing phases. In our tests, the formation energies of CoSb, Co₂P, Zr₂Co, HfCo₂, FeGe, FeSi and Cr₃Si lay about 0.1 to 0.2 eV per atom above measured ones, but those of Pt's alloys with Cr or Fe (CrPt₃, FePt, FePt₃ and Fe₃Pt) lay about as far below.", "r²SCAN can give a metal moments that are too large, or that the real one lacks, and can choose the wrong order."], "structure": {"cell": {"a": 6.553, "c": 5.65}, "sites": [["Zr", "8m", 0.147, 0.3138, 0], ["Fe", "2a", 0, 0, 0.25], ["Ag", "2c", 0.5, 0.5, 0.25]], "relaxed_in": "r²SCAN", "before_relaxation": {"source": "a guess, made by putting other elements into a known structure and scaling its cell", "space_group": "P4/mcc", "cell": {"a": 6.584, "c": 5.575}, "sites": [["Zr", "8m", 0.1572, 0.3247, 0], ["Fe", "2a", 0, 0, 0.25], ["Ag", "2c", 0.5, 0.5, 0.25]]}}, "values": {"formation_energy_eV_per_atom": -0.005, "energy_above_hull_meV_per_atom": 94, "cohesive_energy_eV_per_atom": 5.05, "band_gap_eV": 0.0, "states_at_fermi_level_per_eV_per_atom": 0.77, "unenhanced_sommerfeld_coefficient_mJ_per_K2_per_mol_of_atoms": 1.81, "density_g_per_cm3": 7.24, "volume_Å3_per_atom": 20.22, "magnetic_order": "antiferromagnetic", "kind_of_order_is_decided_in_this_method": true, "net_moment_μB_per_formula_unit": 0.0, "dimensions_of_bonding": 3, "is_polar": false, "nearest_neighbours_Å": {"Zr–Fe": 2.67, "Ag–Ag": 2.83}, "neighbours": {"Zr": "2 Fe at 2.67 Å (64° apart), 2 Ag at 2.97 Å and 11 Zr at 3.11 to 3.73 Å", "Fe": "8 Zr at 2.67 Å and 2 Fe at 2.83 Å", "Ag": "2 Ag at 2.83 Å and 8 Zr at 2.97 Å"}, "lowest_mixture_of_other_formulas": [{"formula": "Zr2Ag", "space_group": "I4/mmm", "share_of_atoms": 0.5, "formation_energy_eV_per_atom": -0.097, "structure_is_from": "the Materials Project"}, {"formula": "ZrFe2", "space_group": "Fd-3m", "share_of_atoms": 0.25, "formation_energy_eV_per_atom": -0.199, "structure_is_from": "the Materials Project"}, {"formula": "Zr", "share_of_atoms": 0.25}], "energy_above_that_mixture_meV_per_atom": 94}, "run_times": {"relaxation_and_ground_state": ["The learned potential PET-OMat, first guess at the structure, which DFT may not use (12 atoms): 8 s on 4 vCPUs (AMD EPYC).", "r²SCAN single point, 7 runs (12 atoms): from 13 s (128 k-points, light settings) to 28 s (150 k-points, spin-polarised, light settings) on 4 vCPUs, summing to 2.6 min.", "r²SCAN single point, 12 runs (spin-polarised): from 16 s (24 atoms, 64 k-points, light settings) to 68 s (24 atoms, 180 k-points) on 16 vCPUs, summing to 5.2 min.", "r²SCAN relaxation, 5 runs (spin-polarised): from 13 s (12 atoms, 160 k-points, 3 steps) to 64 s (24 atoms, 80 k-points, 4 steps) on 16 vCPUs, summing to 3.1 min.", "r²SCAN single point, 2 runs (24 atoms, 64 k-points, spin-polarised, light settings): 55 s to 2.4 min each on 16 vCPUs (AMD EPYC).", "r²SCAN single point with band energies (24 atoms, 180 k-points, bands at 72 k-points, spin-polarised): 74 s on 16 vCPUs (AMD EPYC).", "Together these used 3.6 vCPU-hours."]}}